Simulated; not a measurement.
{"formula": "CsCdUBr6", "space_group": "P312", "property": "band gap", "method": {"name": "HSE06, without phonons or spin–orbit coupling", "program": "dft", "known_error": "We have no test on such magnets, and in our tests on four magnetic dioxides of actinides HSE06 missed the measured gap by 0.3 eV on average."}, "notes": ["Spin–orbit coupling, which is left out, splits a partly filled f shell, and may change this gap markedly.", "The remaining notes are on the crystal's structure and ground state.", "The ground state's moments on uranium are the spins alone, without the orbital moments that spin–orbit coupling brings. The real moments on uranium, and their order, may be quite different, or they may vanish.", "r²SCAN+U can choose the wrong magnetic order, or give one to a crystal that really has none."], "caution": "The crystal's structure or ground state is in some doubt; see the notes after the results.", "structure": {"cell": {"a": 7.405, "c": 8.105}, "sites": [["Cs", "1a", 0, 0, 0], ["Cd", "1d", "1/3", "2/3", 0.5], ["U", "1f", "2/3", "1/3", 0.5], ["Br", "6l", 0.0136, 0.3775, 0.2964]], "relaxed_in": "r²SCAN+U (U = 1 eV on uranium)", "starting_structure": "a calculated one from the Alexandria database"}, "values": {"band_gap_eV": 2.19, "gap_type": "direct", "valence_top_at": "Γ", "conduction_bottom_at": "Γ", "least_direct_gap_eV": 2.19, "band_gap_with_spin_orbit_eV": null, "sizes_of_the_largest_moments_within_atomic_spheres_μB": {"U": 2.79}}, "ground_state": {"method": "r²SCAN+U", "program": "dft", "energy_above_hull_meV_per_atom": 36, "band_gap_eV": 1.63, "band_gap_with_spin_orbit_eV": 1.37, "magnetic_order": "ferromagnetic", "kind_of_order_is_decided_in_this_method": false}, "notes_on_the_results": {"notes": ["Both edges belong to the majority spin.", "The valence bands are as high at A, to within 0.01 eV.", "HSE06 with spin–orbit coupling isn't set up here for magnets. The change that the coupling makes in r²SCAN+U would leave a gap of 1.93 eV, but what it does to this partly filled shell there needn't hold in HSE06.", "The remaining notes are on the crystal's structure and ground state.", "The magnetic order is undecided, since the lowest states are too close to rank with confidence. The spins lie 7.4 Å or more apart and hardly couple, so they would be paramagnetic at all but the lowest temperatures."]}, "run_times": {"this_property": ["HSE06 single point with band energies, 2 runs (9 atoms, 3×3×3 k-mesh, bands at 3 k-points, spin-polarised): 2.1 to 2.8 min each on 16 vCPUs (Intel Xeon).", "PBEsol+U single point, 8 runs (9 atoms, 2×2×2 k-mesh, spin-polarised): 8 s to 3.1 min each on 4 vCPUs (Intel Xeon), summing to 14 min.", "PBEsol+U search for the lowest filling of the orbitals (9 atoms, 2×2×2 k-mesh, spin-polarised, light settings): 2.9 min on 4 vCPUs (Intel Xeon).", "Together these used 2.4 vCPU-hours."]}}